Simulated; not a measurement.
{"formula": "HfMn2SiC", "space_group": "Cmcm", "property": "relaxed structure and formation energy", "method": {"name": "r²SCAN", "program": "dft", "known_error": "On magnetic metals in our tests, it missed measured formation enthalpies by 0.08 eV per atom and volumes by 2% on average. Its competing phases and elements may have used any of our builds. Put on one zero, their energies agreed within 0.13 meV per atom in nine of ten, but about one magnetic run in fifty ended in another state."}, "notes": ["A learned potential took the relaxation's first steps, and DFT finished it. No distortion of lower symmetry was looked for, except any that an order of spins or orbitals brings, so the crystal may be unstable against one.", "The values with spin–orbit coupling rest on a further run, with no atom moved and the spins started along c. All the others leave it out.", "The hull is built from a list of measured and predicted phases of these elements, in the same method. Most of those were relaxed by a learned potential and then loosely by DFT, which in a few left the potential's cell as it was.", "In our tests the cohesive energies of 22 transition metals missed by 0.4 eV per atom on average, and a compound carries its elements' errors in proportion.", "The states at the Fermi level are averaged over about 0.1 eV.", "Our list of phases has no other structure of this formula, so none was compared.", "r²SCAN can give a metal moments that are too large, or that the real one lacks, and can choose the wrong order."], "structure": {"cell": {"a": 3.399, "b": 10.715, "c": 6.917}, "sites": [["Hf", "4c", 0, 0.4654, 0.25], ["Mn", "8f", 0, 0.1664, 0.0552], ["Si", "4c", 0, 0.7414, 0.25], ["C", "4a", 0, 0, 0]], "relaxed_in": "r²SCAN", "before_relaxation": {"source": "a calculated one from the Alexandria database", "space_group": "Cmcm", "cell": {"a": 3.454, "b": 10.497, "c": 6.876}, "sites": [["Hf", "4c", 0, 0.4593, 0.25], ["Mn", "8f", 0, 0.1677, 0.0572], ["Si", "4c", 0, 0.7389, 0.25], ["C", "4a", 0, 0, 0]]}}, "values": {"formation_energy_eV_per_atom": -0.442, "energy_above_hull_meV_per_atom": 200, "cohesive_energy_eV_per_atom": 5.46, "band_gap_eV": 0.0, "states_at_fermi_level_per_eV_per_atom": 0.5, "unenhanced_sommerfeld_coefficient_mJ_per_K2_per_mol_of_atoms": 1.18, "density_g_per_cm3": 8.66, "volume_Å3_per_atom": 12.6, "magnetic_order": "antiferromagnetic", "kind_of_order_is_decided_in_this_method": true, "net_moment_μB_per_formula_unit": 0.0, "formation_energy_with_spin_orbit_eV_per_atom": -0.441, "band_gap_with_spin_orbit_eV": 0.0, "states_at_fermi_level_with_spin_orbit_per_eV_per_atom": 0.5, "dimensions_of_bonding": 3, "is_polar": false, "nearest_neighbours_Å": {"Mn–C": 1.82, "Mn–Si": 2.31, "Hf–C": 2.45}, "neighbours": {"Hf": "4 C at 2.45 Å, 3 Si (2 at 2.94 and 1 at 2.96 Å), 8 Mn at 3.06 Å and 4 Hf (2 at 3.40 and 2 at 3.54 Å) [2 more Mn at 3.48 Å]", "Mn": "1 C at 1.82 Å, 3 Si (2 at 2.31 and 1 at 2.33 Å), 3 Mn (2 at 2.58 and 1 at 2.69 Å) and 4 Hf at 3.06 Å", "Si": "6 Mn (4 at 2.31 and 2 at 2.33 Å) and 3 Hf (2 at 2.94 and 1 at 2.96 Å)", "C": "2 Mn at 1.82 Å (180° apart) and 4 Hf at 2.45 Å [CMn₂Hf₄ octahedron]"}, "shortest_distances_of_other_pairs_Å": {"Si–Si": 3.4}, "lowest_mixture_of_other_formulas": [{"formula": "HfC", "space_group": "Fm-3m", "share_of_atoms": 0.4, "formation_energy_eV_per_atom": -1.086, "structure_is_from": "the Materials Project"}, {"formula": "Mn5Si3", "space_group": "P6_3/mcm", "share_of_atoms": 0.4, "formation_energy_eV_per_atom": -0.378, "structure_is_from": "the Materials Project"}, {"formula": "Mn3Si", "space_group": "I4/mmm", "share_of_atoms": 0.2, "formation_energy_eV_per_atom": -0.283, "structure_is_from": "our own calculations"}], "energy_above_that_mixture_meV_per_atom": 200}, "notes_on_the_results": {"notes": ["Through its 4 C, Hf shares edges with 4 Hf, and corners with 4 Hf (Hf–C–Hf 180°). That count leaves out Mn and Si.", "The formation energy is relative to hcp Hf, antiferromagnetic δ-Mn (lower in r²SCAN than its usual form), diamond Si and graphite."]}, "run_times": {"relaxation_and_ground_state": ["The learned potential PET-OMat, first guess at the structure, which DFT may not use (10 atoms): 7 s on 4 vCPUs (AMD EPYC).", "r²SCAN single point, 8 runs (10 atoms): from 14 s (400 k-points, light settings) to 91 s (400 k-points, spin-polarised, light settings) on 4 vCPUs (Intel Xeon), summing to 6.3 min.", "r²SCAN single point, 15 runs (spin-polarised): from 11 s to 41 s (both of those: 20 atoms, 200 k-points, light settings) on 16 vCPUs, summing to 6.1 min.", "r²SCAN relaxation, 4 runs (spin-polarised): from 15 s (10 atoms, 324 k-points, 6 steps) to 1.7 min (20 atoms, 160 k-points, 7 steps) on 16 vCPUs, summing to 3.0 min.", "r²SCAN single point with band energies (20 atoms, 384 k-points, bands at 170 k-points, spin-polarised): 83 s on 16 vCPUs (Intel Xeon).", "r²SCAN single point with density of states (20 atoms, 72 k-points, 576-point k-mesh for the density of states, spin-polarised): 40 s on 16 vCPUs (Intel Xeon).", "r²SCAN+SOC single point with density of states (20 atoms, 72 k-points, 576-point k-mesh for the density of states): 2.3 min on 16 vCPUs (Intel Xeon).", "Together these used 4.0 vCPU-hours."]}}